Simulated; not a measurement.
{"formula": "Hf3TiAl8", "space_group": "R3m", "property": "Bader charges", "method": {"name": "r²SCAN, with Bader's analysis of the density", "program": "our DFT code", "known_error": "In our tests on over 100 crystals, our DFT code's and VASP's mean charges of an element differed by 0.01 e in the median, and by about 0.3 e at most, in perchlorates, where our DFT code's match a calculation with all the electrons."}, "notes": ["Sites are numbered by element in the order of the structure's list, and are given only where an element's atoms differ by 0.05 e or more.", "A Bader charge is not an oxidation state: in a salt it's usually smaller, and in an alloy it also counts how the atoms share the space.", "Our own script averages the atoms' charges, and gives any maximum of the density on a bond between two like atoms of a non-metal or metalloid to those atoms.", "Electrons between the atoms, as in an electride, count as an atom's unless the density has a maximum there.", "The values leave out spin–orbit coupling."], "values": {"mean_charges_e": {"Hf": 0.85, "Ti": 0.93, "Al": -0.44}, "charges_of_unlike_sites_e": {"Al1": -0.52, "Al2": -0.37, "Al3": -0.42, "Al4": -0.44}, "mean_basin_volumes_Å3": {"Hf": 17.7, "Ti": 13.7, "Al": 16.9}}, "structure": {"cell": {"a": 5.226, "c": 25.577}, "sites": [["Hf", "3a", 0, 0, 0], ["Hf", "3a", 0, 0, 0.126], ["Hf", "3a", 0, 0, 0.5015], ["Ti", "3a", 0, 0, 0.6258], ["Al", "3a", 0, 0, 0.3132], ["Al", "3a", 0, 0, 0.8134], ["Al", "9b", 0.1669, 0.8331, 0.3961], ["Al", "9b", 0.1666, 0.8334, 0.8971]], "relaxed_in": "r²SCAN", "starting_structure": "a calculated one from the Alexandria database"}, "ground_state": {"method": "r²SCAN", "program": "our DFT code", "energy_above_hull_meV_per_atom": 26, "magnetic_order": "none"}, "run_times": {"this_property": ["Our DFT code, r²SCAN single point with Bader charges (12 atoms, 500 k-points): 79 s on 4 vCPUs (Intel Xeon)."]}}